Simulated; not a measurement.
{"material": "ZnO/Mg₀.₃₁₂₅Zn₀.₆₈₇₅O on ZnO(10−10)", "family": "junctions of wurtzite nitrides and oxides", "design": {"substrate": "ZnO", "face": "10-10", "first": "ZnO", "second": "Mg0.3125Zn0.6875O"}, "junction": "ZnO/Mg₀.₃₁₂₅Zn₀.₆₈₇₅O on ZnO(10−10)", "substrate": "ZnO", "face": "10-10", "method": "VASP. Each layer is strained to the substrate's lattice and relaxed in r²SCAN+rVV10. Its band edges are HSE06's, plus the shift that spin–orbit coupling gives the valence edge in r²SCAN. A superlattice of the two, relaxed in r²SCAN, lines them up. An alloy's conduction edge is the centre of its lowest unfolded valley.", "check_against_measurements": {"summary": "Against ten measured wurtzite junctions, all with GaN or ZnO as one side, changes in the barrier for holes were worse than predicting none. That comes from ScAlN on GaN, which missed a second-hand value (Jin et al., 2020, as quoted by Lonergan et al., 2026) by 0.79 eV. Our DFT code gives the same barrier within 0.01, and the cause is unchecked. Scandium was left out of these rules after that was seen. The other nine missed by 0.07 on average, where their measured barriers average only 0.11 and none is over 0.25, so they miss the bar too. Of four barriers for electrons, two came out at about half the measured value, and one at over twice it. Larger barriers are unchecked, and the gaps weren't scored.", "properties": {"barrier for electrons": {"bar": "missed, with only four measured junctions against the six needed, which were 0.18 eV off on barriers that average 0.33", "least_change_taken_as_resolved": "0.35 eV"}, "barrier for holes": {"bar": "missed, with an error in a change of 0.25 eV, or 0.09 without one junction with scandium, where predicting no change has 0.17 and the bar is half of that", "least_change_taken_as_resolved": "0.35 eV"}}, "failed": {"barrier for holes, counting one junction with scandium, which was then left out of the family": "an error in a change of 0.25 eV, against a bar of 0.09 and 0.17 for predicting no change"}}, "limits": "The atoms are at rest and the interfaces abrupt. Each layer is taken as coherent and uniform, whether or not it could be grown so. This method's gaps are mostly too small, by up to about 0.3 eV in cubic III–V compounds, 0.5 in cubic II–VI ones and 0.9 in ZnO, so it can close a narrow gap that is really open. An alloy's small cell can split its top valence bands without any strain, which lifts its valence edge. The small cell also mixes the valleys, so the conduction edge can lie 0.3 eV above the cell's lowest level, and is then uncertain by about 0.1.", "definition": "A barrier is the step in energy that a carrier meets in passing from the first layer into the second, as the mean of the superlattice's two interfaces. For electrons it is the second layer's conduction edge less the first's, and for holes the first layer's valence edge less the second's.", "barriers_eV": {"HSE06": {"electrons": 0.35, "holes": 0.3}, "HSE06 with spin–orbit coupling": {"electrons": 0.35, "holes": 0.304}}, "alignment_as_calculated": "of type I, with both carriers in the first layer, though its smaller barrier is near enough to zero for the method's error to change the type", "first_layer": {"material": "ZnO", "cell": "four atoms", "unstrained_a_by_Vegards_law_A": 3.228, "mean_strain_in_plane_percent": 0.0, "strain_along_growth_axis_percent": 0.02, "mean_tensile_stress_in_plane_GPa": 0.0, "mean_bond_lengths_A": {"Zn–O": 1.97}, "band_gap_eV": {"HSE06": 2.49, "HSE06 with spin–orbit coupling": 2.471}, "HSE06_valleys_above_conduction_edge_eV": {"Γ": [-0.0], "U": [4.82, 4.82, 4.82], "M": [5.34, 5.34, 5.34], "K": [6.86]}, "r2SCAN_splitting_of_top_two_valence_bands_eV": 0.036, "structure_before_relaxing": {"cell_A": [[5.214, 0.0, 0.0], [0.0, 3.228, 0.0], [0.0, -1.614, 2.796]], "symbols": ["Zn", "O", "Zn", "O"], "positions_A": [[1.304, 0.0, 1.864], [3.259, 0.0, 1.864], [3.91, 1.614, 0.932], [0.652, 1.614, 0.932]]}, "structure_after_relaxing": {"cell_A": [[5.214, 0.0, 0.0], [0.0, 3.228, 0.0], [0.0, -1.614, 2.796]], "symbols": ["Zn", "O", "Zn", "O"], "positions_A": [[1.293, 0.0, 1.864], [3.269, -0.0, 1.864], [3.9, 1.614, 0.932], [0.662, 1.614, 0.932]]}}, "second_layer": {"material": "Mg0.3125Zn0.6875O", "cell": "one special quasirandom structure of 32 atoms", "unstrained_a_by_Vegards_law_A": 3.23, "mean_strain_in_plane_percent": 0.02, "strain_along_growth_axis_percent": 0.09, "mean_tensile_stress_in_plane_GPa": 0.5, "mean_bond_lengths_A": {"Mg–O": 1.962, "Zn–O": 1.975}, "band_gap_eV": {"HSE06": 3.14, "HSE06 with spin–orbit coupling": 3.125}, "HSE06_valleys_above_conduction_edge_eV": {"Γ": [0.0], "U": [4.5, 4.51, 4.5], "M": [5.14, 5.14, 5.13], "K": [6.11]}, "r2SCAN_splitting_of_top_two_valence_bands_by_strain_and_the_cells_low_symmetry_eV": 0.034, "structure_before_relaxing": {"cell_A": [[10.428, 0.0, 0.0], [0.0, 6.456, 0.0], [0.0, -3.228, 5.594]], "symbols": ["Mg", "O", "Zn", "O", "Mg", "O", "Zn", "O", "Zn", "O", "Mg", "O", "Mg", "O", "Zn", "O", "Mg", "O", "Zn", "O", "Zn", "O", "Zn", "O", "Zn", "O", "Zn", "O", "Zn", "O", "Zn", "O"], "positions_A": [[1.304, 0.0, 1.865], [3.259, 0.0, 1.865], [3.91, 1.614, 0.932], [0.652, 1.614, 0.932], [1.304, -1.614, 4.662], [3.259, -1.614, 4.662], [3.91, 0.0, 3.729], [0.652, 0.0, 3.729], [1.304, 3.228, 1.865], [3.259, 3.228, 1.865], [3.91, 4.842, 0.932], [0.652, 4.842, 0.932], [1.304, 1.614, 4.662], [3.259, 1.614, 4.662], [3.91, 3.228, 3.729], [0.652, 3.228, 3.729], [6.518, 0.0, 1.865], [8.473, 0.0, 1.865], [9.124, 1.614, 0.932], [5.866, 1.614, 0.932], [6.518, -1.614, 4.662], [8.473, -1.614, 4.662], [9.124, 0.0, 3.729], [5.866, 0.0, 3.729], [6.518, 3.228, 1.865], [8.473, 3.228, 1.865], [9.124, 4.842, 0.932], [5.866, 4.842, 0.932], [6.518, 1.614, 4.662], [8.473, 1.614, 4.662], [9.124, 3.228, 3.729], [5.866, 3.228, 3.729]]}, "structure_after_relaxing": {"cell_A": [[10.428, 0.0, 0.0], [0.0, 6.456, 0.0], [0.0, -3.228, 5.6]], "symbols": ["Mg", "O", "Zn", "O", "Mg", "O", "Zn", "O", "Zn", "O", "Mg", "O", "Mg", "O", "Zn", "O", "Mg", "O", "Zn", "O", "Zn", "O", "Zn", "O", "Zn", "O", "Zn", "O", "Zn", "O", "Zn", "O"], "positions_A": [[1.275, 0.002, 1.875], [3.253, -0.019, 1.86], [3.897, 1.601, 0.935], [0.672, 1.604, 0.927], [1.274, -1.611, 4.664], [3.25, -1.619, 4.665], [3.897, 0.005, 3.73], [0.677, -0.002, 3.732], [1.286, 3.219, 1.873], [3.275, 3.226, 1.865], [3.9, 4.833, 0.93], [0.687, 4.848, 0.929], [1.272, 1.608, 4.66], [3.246, 1.608, 4.681], [3.897, 3.212, 3.738], [0.666, 3.228, 3.743], [6.525, 0.002, 1.867], [8.489, 0.005, 1.863], [9.123, 1.626, 0.933], [5.882, 1.605, 0.939], [6.499, -1.602, 4.671], [8.487, -1.607, 4.664], [9.13, 0.005, 3.727], [5.881, 0.007, 3.721], [6.497, 3.236, 1.855], [8.479, 3.236, 1.862], [9.137, 4.844, 0.937], [5.867, 4.86, 0.941], [6.509, 1.608, 4.682], [8.494, 1.618, 4.669], [9.114, 3.234, 3.723], [5.881, 3.228, 3.734]]}}, "superlattice_before_relaxing": {"cell_A": [[10.428, 0.0, 0.0], [0.0, 6.456, 0.0], [0.0, 0.0, 22.383]], "symbols": ["Zn", "O", "Zn", "O", "Zn", "O", "Zn", "O", "Zn", "O", "Zn", "O", "Zn", "O", "Zn", "O", "Zn", "O", "Zn", "O", "Zn", "O", "Zn", "O", "Zn", "O", "Zn", "O", "Zn", "O", "Zn", "O", "Zn", "O", "Zn", "O", "Zn", "O", "Zn", "O", "Zn", "O", "Zn", "O", "Zn", "O", "Zn", "O", "Zn", "O", "Zn", "O", "Zn", "O", "Zn", "O", "Zn", "O", "Zn", "O", "Zn", "O", "Zn", "O", "Mg", "O", "Zn", "O", "Mg", "O", "Zn", "O", "Zn", "O", "Mg", "O", "Mg", "O", "Zn", "O", "Mg", "O", "Zn", "O", "Zn", "O", "Zn", "O", "Zn", "O", "Zn", "O", "Zn", "O", "Zn", "O", "Mg", "O", "Zn", "O", "Mg", "O", "Zn", "O", "Zn", "O", "Mg", "O", "Mg", "O", "Zn", "O", "Mg", "O", "Zn", "O", "Zn", "O", "Zn", "O", "Zn", "O", "Zn", "O", "Zn", "O", "Zn", "O"], "positions_A": [[1.293, 0.0, 1.864], [3.269, -0.0, 1.864], [3.9, 1.614, 0.932], [0.662, 1.614, 0.932], [1.293, 4.842, 4.66], [3.269, 4.842, 4.66], [3.9, 6.456, 3.728], [0.662, 0.0, 3.728], [1.293, 3.228, 7.456], [3.269, 3.228, 7.456], [3.9, 4.842, 6.524], [0.662, 4.842, 6.524], [1.293, 1.614, 10.252], [3.269, 1.614, 10.252], [3.9, 3.228, 9.32], [0.662, 3.228, 9.32], [1.293, 3.228, 1.864], [3.269, 3.228, 1.864], [3.9, 4.842, 0.932], [0.662, 4.842, 0.932], [1.293, 1.614, 4.66], [3.269, 1.614, 4.66], [3.9, 3.228, 3.728], [0.662, 3.228, 3.728], [1.293, 0.0, 7.456], [3.269, -0.0, 7.456], [3.9, 1.614, 6.524], [0.662, 1.614, 6.524], [1.293, 4.842, 10.252], [3.269, 4.842, 10.252], [3.9, 6.456, 9.32], [0.662, -0.0, 9.32], [6.507, 0.0, 1.864], [8.483, -0.0, 1.864], [9.114, 1.614, 0.932], [5.876, 1.614, 0.932], [6.507, 4.842, 4.66], [8.483, 4.842, 4.66], [9.114, 6.456, 3.728], [5.876, 0.0, 3.728], [6.507, 3.228, 7.456], [8.483, 3.228, 7.456], [9.114, 4.842, 6.524], [5.876, 4.842, 6.524], [6.507, 1.614, 10.252], [8.483, 1.614, 10.252], [9.114, 3.228, 9.32], [5.876, 3.228, 9.32], [6.507, 3.228, 1.864], [8.483, 3.228, 1.864], [9.114, 4.842, 0.932], [5.876, 4.842, 0.932], [6.507, 1.614, 4.66], [8.483, 1.614, 4.66], [9.114, 3.228, 3.728], [5.876, 3.228, 3.728], [6.507, 0.0, 7.456], [8.483, -0.0, 7.456], [9.114, 1.614, 6.524], [5.876, 1.614, 6.524], [6.507, 4.842, 10.252], [8.483, 4.842, 10.252], [9.114, 6.456, 9.32], [5.876, -0.0, 9.32], [1.275, 0.002, 13.058], [3.253, 6.437, 13.044], [3.897, 1.601, 12.119], [0.672, 1.604, 12.111], [1.274, 4.845, 15.848], [3.25, 4.837, 15.849], [3.897, 0.005, 14.914], [0.677, 6.454, 14.916], [1.286, 3.219, 13.057], [3.275, 3.226, 13.049], [3.9, 4.833, 12.114], [0.687, 4.848, 12.113], [1.272, 1.608, 15.844], [3.246, 1.608, 15.865], [3.897, 3.212, 14.922], [0.666, 3.228, 14.927], [6.525, 0.002, 13.051], [8.489, 0.005, 13.047], [9.123, 1.626, 12.117], [5.882, 1.605, 12.122], [6.499, 4.854, 15.855], [8.487, 4.849, 15.848], [9.13, 0.005, 14.91], [5.881, 0.007, 14.905], [6.497, 3.236, 13.039], [8.479, 3.236, 13.046], [9.137, 4.844, 12.121], [5.867, 4.86, 12.125], [6.509, 1.608, 15.866], [8.494, 1.618, 15.853], [9.114, 3.234, 14.907], [5.881, 3.228, 14.918], [1.275, 3.23, 18.658], [3.253, 3.209, 18.644], [3.897, 4.829, 17.719], [0.672, 4.832, 17.71], [1.274, 1.617, 21.448], [3.25, 1.609, 21.449], [3.897, 3.233, 20.514], [0.677, 3.226, 20.516], [1.286, 6.447, 18.657], [3.275, 6.454, 18.648], [3.9, 1.605, 17.714], [0.687, 1.62, 17.712], [1.272, 4.836, 21.443], [3.246, 4.836, 21.464], [3.897, 6.44, 20.522], [0.666, 6.456, 20.527], [6.525, 3.23, 18.651], [8.489, 3.233, 18.647], [9.123, 4.854, 17.717], [5.882, 4.833, 17.722], [6.499, 1.626, 21.454], [8.487, 1.621, 21.448], [9.13, 3.233, 20.51], [5.881, 3.235, 20.504], [6.497, 0.008, 18.638], [8.479, 0.008, 18.646], [9.137, 1.616, 17.721], [5.867, 1.632, 17.725], [6.509, 4.836, 21.465], [8.494, 4.846, 21.453], [9.114, 0.006, 20.507], [5.881, 6.456, 20.518]]}, "superlattice_after_relaxing": {"cell_A": [[10.428, 0.0, 0.0], [0.0, 6.456, 0.0], [0.0, 0.0, 22.383]], "symbols": ["Zn", "O", "Zn", "O", "Zn", "O", "Zn", "O", "Zn", "O", "Zn", "O", "Zn", "O", "Zn", "O", "Zn", "O", "Zn", "O", "Zn", "O", "Zn", "O", "Zn", "O", "Zn", "O", "Zn", "O", "Zn", "O", "Zn", "O", "Zn", "O", "Zn", "O", "Zn", "O", "Zn", "O", "Zn", "O", "Zn", "O", "Zn", "O", "Zn", "O", "Zn", "O", "Zn", "O", "Zn", "O", "Zn", "O", "Zn", "O", "Zn", "O", "Zn", "O", "Mg", "O", "Zn", "O", "Mg", "O", "Zn", "O", "Zn", "O", "Mg", "O", "Mg", "O", "Zn", "O", "Mg", "O", "Zn", "O", "Zn", "O", "Zn", "O", "Zn", "O", "Zn", "O", "Zn", "O", "Zn", "O", "Mg", "O", "Zn", "O", "Mg", "O", "Zn", "O", "Zn", "O", "Mg", "O", "Mg", "O", "Zn", "O", "Mg", "O", "Zn", "O", "Zn", "O", "Zn", "O", "Zn", "O", "Zn", "O", "Zn", "O", "Zn", "O"], "positions_A": [[1.286, -0.001, 1.851], [3.268, -0.002, 1.839], [3.896, 1.612, 0.89], [0.668, 1.612, 0.9], [1.292, 4.84, 4.66], [3.27, 4.84, 4.653], [3.897, 6.454, 3.707], [0.661, -0.002, 3.719], [1.292, 3.224, 7.47], [3.27, 3.224, 7.467], [3.898, 4.838, 6.524], [0.662, 4.84, 6.531], [1.295, 1.618, 10.282], [3.275, 1.608, 10.282], [3.896, 3.226, 9.337], [0.662, 3.224, 9.338], [1.286, 3.226, 1.851], [3.267, 3.225, 1.84], [3.897, 4.839, 0.894], [0.668, 4.841, 0.903], [1.292, 1.611, 4.66], [3.271, 1.611, 4.654], [3.897, 3.225, 3.707], [0.662, 3.225, 3.719], [1.291, -0.003, 7.475], [3.27, -0.004, 7.47], [3.899, 1.609, 6.525], [0.661, 1.61, 6.531], [1.297, 4.833, 10.275], [3.275, 4.834, 10.288], [3.896, 6.445, 9.34], [0.664, -0.002, 9.345], [6.502, 0.001, 1.842], [8.481, 0.003, 1.846], [9.117, 1.616, 0.913], [5.874, 1.616, 0.902], [6.503, 4.841, 4.66], [8.482, 4.842, 4.657], [9.111, 6.456, 3.715], [5.876, -0.001, 3.714], [6.504, 3.227, 7.475], [8.483, 3.228, 7.469], [9.111, 4.842, 6.527], [5.876, 4.841, 6.531], [6.5, 1.618, 10.286], [8.48, 1.616, 10.275], [9.111, 3.23, 9.338], [5.876, 3.23, 9.344], [6.502, 3.228, 1.845], [8.481, 3.23, 1.847], [9.117, 4.844, 0.914], [5.875, 4.842, 0.902], [6.503, 1.612, 4.66], [8.482, 1.614, 4.657], [9.111, 3.228, 3.715], [5.876, 3.227, 3.716], [6.504, -0.003, 7.479], [8.483, -0.001, 7.471], [9.111, 1.613, 6.528], [5.877, 1.611, 6.533], [6.505, 4.838, 10.295], [8.483, 4.843, 10.278], [9.113, 6.457, 9.34], [5.877, -0.003, 9.347], [1.289, 0.005, 13.065], [3.254, 6.431, 13.062], [3.899, 1.6, 12.159], [0.667, 1.607, 12.146], [1.279, 4.852, 15.846], [3.246, 4.838, 15.852], [3.899, 0.005, 14.93], [0.684, 6.457, 14.916], [1.292, 3.222, 13.076], [3.274, 3.229, 13.068], [3.896, 4.83, 12.14], [0.68, 4.849, 12.147], [1.277, 1.607, 15.841], [3.242, 1.607, 15.869], [3.896, 3.211, 14.938], [0.673, 3.23, 14.943], [6.513, 0.001, 13.069], [8.475, 0.005, 13.064], [9.119, 1.624, 12.137], [5.881, 1.606, 12.154], [6.504, 4.857, 15.86], [8.491, 4.853, 15.852], [9.135, 0.008, 14.92], [5.88, 0.008, 14.916], [6.498, 3.242, 13.063], [8.48, 3.237, 13.065], [9.129, 4.848, 12.138], [5.856, 4.862, 12.153], [6.513, 1.61, 15.868], [8.497, 1.62, 15.856], [9.123, 3.237, 14.922], [5.877, 3.23, 14.936], [1.286, 3.236, 18.654], [3.255, 3.207, 18.629], [3.899, 4.829, 17.714], [0.678, 4.829, 17.704], [1.278, 1.616, 21.426], [3.244, 1.612, 21.417], [3.903, 3.228, 20.491], [0.685, 3.23, 20.505], [1.286, 6.449, 18.641], [3.273, 6.457, 18.63], [3.896, 1.605, 17.707], [0.696, 1.629, 17.707], [1.276, 4.841, 21.43], [3.242, 4.838, 21.421], [3.9, 6.448, 20.495], [0.674, 6.456, 20.512], [6.516, 3.23, 18.634], [8.48, 3.233, 18.636], [9.13, 4.851, 17.714], [5.881, 4.834, 17.721], [6.509, 1.624, 21.422], [8.493, 1.621, 21.425], [9.136, 3.234, 20.491], [5.881, 3.232, 20.479], [6.502, 0.015, 18.618], [8.485, 0.01, 18.631], [9.146, 1.622, 17.717], [5.857, 1.637, 17.719], [6.51, 4.841, 21.421], [8.493, 4.846, 21.425], [9.123, 0.006, 20.489], [5.879, 6.461, 20.492]]}, "run_times": ["r²SCAN+rVV10 relaxation of a strained layer in VASP, 2 runs (4 to 32 atoms): 126 to 2,679 s each on 16 vCPUs (AMD EPYC, Intel Xeon).", "r²SCAN and HSE06 levels of a strained layer in VASP, 2 runs (4 to 32 atoms): 204 to 3,118 s each on 16 vCPUs (AMD EPYC).", "r²SCAN levels of a strained layer, without and with spin–orbit coupling, in VASP, 2 runs (4 to 32 atoms): 68 to 1,158 s each on 16 vCPUs (AMD EPYC, Intel Xeon).", "r²SCAN relaxation of the superlattice in VASP, 2 runs (128 atoms): 3,058 to 5,088 s each on 60 vCPUs (AMD EPYC)."]}